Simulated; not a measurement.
{"formula": "SrAg6O4", "space_group": "Pnna", "property": "spin–orbit splittings at the band edges", "method": {"name": "r²SCAN with spin–orbit coupling", "program": "dft", "known_error": "In our tests on 11 semiconductors with no atom heavier than tellurium, r²SCAN's split-off energies were typically 5% under the measured ones (in Carrier and Wei, arXiv:cond-mat/0403409), while its gaps are usually too narrow, and its spin splittings have had only one test against measurement (Sakano et al., arXiv:1205.3005)."}, "notes": ["The bands, and so the gap, were made self-consistent with spin–orbit coupling, with no atom moved.", "The crystal has an inversion, which with time reversal keeps every level twofold, so no band's spins are split.", "Coordinates of k are in the reciprocal axes of the conventional cell.", "The remaining notes are on the crystal's structure and ground state.", "r²SCAN puts Cu's and Ag's filled d levels too high, so such a compound's gap is typically 0.8 to 1.5 eV too narrow, and can close."], "values": {"r²SCAN_gap_without_the_coupling_eV": 1.17, "r²SCAN_gap_with_the_coupling_eV": 1.15, "valence_top_at": "near k = (0, 0, 0.33)", "conduction_bottom_at": "Γ", "valence_spin_splitting_meV": 0, "valence_spin_splitting_coefficient_α_eV_Å": 0, "conduction_spin_splitting_meV": 0, "conduction_spin_splitting_coefficient_α_eV_Å": 0}, "structure": {"cell": {"a": 6.497, "b": 12.459, "c": 8.937}, "sites": [["Ag", "4a", 0, 0, 0], ["Ag", "4d", 0.0933, 0.25, 0.25], ["Ag", "8e", 0.076, 0.739, 0.4604], ["Ag", "8e", 0.2076, 0.1212, 0.7355], ["Sr", "4c", 0.25, 0, 0.382], ["O", "8e", 0.0457, 0.6199, 0.917], ["O", "8e", 0.0923, 0.6033, 0.3268]], "relaxed_in": "r²SCAN", "starting_structure": "a measured one from the Crystallography Open Database"}, "ground_state": {"method": "r²SCAN", "program": "dft", "energy_above_hull_meV_per_atom": 2, "magnetic_order": "none"}, "notes_on_the_results": {"notes": ["Without the coupling, neither edge is a threefold level that lies clear of the other bands, so no split-off energy is given."]}, "run_times": {"this_property": ["r²SCAN+SOC single point with band energies (44 atoms, 18 k-points, with a search for the band edges over many further k-points): 96 s on 16 vCPUs (AMD EPYC)."]}}